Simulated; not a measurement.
{"formula": "MgCdGe2As4", "space_group": "I-4", "property": "quasiparticle band gap", "method": {"name": "G₀W₀ from r²SCAN, without phonons or spin–orbit coupling, but for the values that name the coupling", "program": "dft", "known_error": "In our tests on 44 semiconductors without heavy atoms, none an oxide, G₀W₀ from r²SCAN missed the measured band gap by 0.15 eV on average, and was more often too wide."}, "notes": ["For the gap with spin–orbit coupling, each band edge is moved as the coupling moves it in r²SCAN.", "The DFT code gives the quasiparticle levels, and our own scripts extrapolate them in plane waves and k-points and interpolate them onto a denser mesh of k-points."], "structure": {"cell": {"a": 5.949, "c": 11.142}, "sites": [["Mg", "2a", 0, 0, 0], ["Cd", "2c", 0, 0.5, 0.25], ["Ge", "2b", 0, 0, 0.5], ["Ge", "2d", 0, 0.5, 0.75], ["As", "8g", 0.2232, 0.2532, 0.6232]], "relaxed_in": "r²SCAN+rVV10", "starting_structure": "a calculated one from the Open Quantum Materials Database"}, "values": {"band_gap_eV": 1.2, "gap_type": "direct", "valence_top_at": "Γ", "conduction_bottom_at": "Γ", "least_direct_gap_eV": 1.2, "numerical_error_eV": 0.07, "quasiparticle_weight_at_valence_top": 0.76, "quasiparticle_weight_at_conduction_bottom": 0.77, "gap_between_the_same_states_in_r²SCAN_eV": 0.79, "gap_between_the_same_states_with_bare_exchange_eV": 5.6, "band_gap_with_spin_orbit_eV": 1.14, "least_direct_gap_with_spin_orbit_eV": 1.14}, "ground_state": {"method": "r²SCAN+rVV10", "program": "dft", "energy_above_hull_meV_per_atom": 6, "band_gap_eV": 0.78, "magnetic_order": "none"}, "notes_on_the_results": {"notes": ["G₀W₀ starts from r²SCAN without rVV10, whose gap on this structure is 0.79 eV.", "On 64 k-points, with the screening and the empty bands cut off at 100 eV, G₀W₀'s gap is an unconverged 1.24 eV. Extrapolating the mesh, from 32 and 64 points, changes that by +0.05 eV. Extrapolating the basis, by runs with harder PAW files and cutoffs of up to 260 eV on a coarser mesh, and by a remainder that is fitted to higher cutoffs in small cells, changes it by −0.09 eV. The numerical error is about ±0.07 eV, mostly from the basis."]}, "run_times": {"this_property": ["G₀W₀@r²SCAN quasiparticle energies with their ground state, 4 runs (8 atoms): from 8 s (4 k-points, 507 bands, 100 eV screening cutoff) to 36 s (32 k-points, 507 bands, 100 eV screening cutoff) on 4 vCPUs (AMD EPYC), summing to 92 s.", "G₀W₀@r²SCAN quasiparticle energies with their ground state, 2 runs (8 atoms): 29 s (4×4×4 k-mesh, 507 bands, 100 eV screening cutoff) and 31 s (4 k-points, 1,936 bands, 260 eV screening cutoff) on 16 vCPUs (AMD EPYC).", "r²SCAN+rVV10 single point with band energies (8 atoms, 128 k-points, bands at 11 k-points): 10 s on 4 vCPUs (AMD EPYC).", "r²SCAN single point, 2 runs (8 atoms): 10 s (4×4×4 k-mesh) and 13 s (200 k-points) on 4 vCPUs.", "r²SCAN single point with band energies, 2 runs (8 atoms, 128 k-points): 9 s (bands at 3 k-points) and 23 s (bands at 97 k-points) on 4 vCPUs.", "r²SCAN+SOC single point with band energies (8 atoms, 75 k-points, with a search for the band edges over many further k-points): 16 s on 16 vCPUs (AMD EPYC).", "Together these used 31 vCPU-minutes."]}}